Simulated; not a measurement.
{"formula": "CuAl2(SeO3)4", "space_group": "P2_1/c", "property": "Bader charges", "method": {"name": "r²SCAN+U+rVV10 (U = 3 eV on Cu), with Bader's analysis of the density", "program": "our DFT code", "known_error": "In our tests on over 100 crystals, our DFT code's and VASP's mean charges of an element differed by 0.01 e in the median, and by about 0.3 e at most, in perchlorates, where our DFT code's match a calculation with all the electrons."}, "notes": ["Sites are numbered by element in the order of the structure's list, and are given only where an element's atoms differ by 0.05 e or more.", "A Bader charge is not an oxidation state: in a salt it's usually smaller, and in an alloy it also counts how the atoms share the space.", "Our own script averages the atoms' charges, and gives any maximum of the density on a bond between two like atoms of a non-metal or metalloid to those atoms.", "The remaining notes are on the crystal's structure and ground state.", "In our tests on ten oxides and oxychlorides of divalent Cu, the gap in r²SCAN with a U missed measured ones by 0.4 eV on average, and was from 1.0 too narrow to 0.4 too wide.", "r²SCAN+U+rVV10 can choose the wrong magnetic order, or give one to a crystal that really has none."], "caution": "The crystal's structure or ground state is in some doubt; see the notes after the results.", "structure": {"cell": {"a": 16.624, "b": 4.501, "c": 14.632, "beta": 115.43}, "sites": [["Cu", "2a", 0, 0, 0], ["Cu", "2b", 0.5, 0, 0], ["Al", "4e", 0.0768, 0.0812, 0.7274], ["Al", "4e", 0.4216, 0.6016, 0.1533], ["Se", "4e", 0.1077, 0.6064, 0.9011], ["Se", "4e", 0.181, 0.5689, 0.6635], ["Se", "4e", 0.3184, 0.094, 0.9879], ["Se", "4e", 0.3934, 0.1299, 0.2976], ["O", "4e", 0.0093, 0.7494, 0.3965], ["O", "4e", 0.04, 0.114, 0.2982], ["O", "4e", 0.0941, 0.7015, 0.1461], ["O", "4e", 0.1288, 0.0871, 0.0467], ["O", "4e", 0.1414, 0.6244, 0.3466], ["O", "4e", 0.1742, 0.1941, 0.2438], ["O", "4e", 0.3226, 0.6828, 0.5699], ["O", "4e", 0.3573, 0.0996, 0.7106], ["O", "4e", 0.3691, 0.563, 0.4203], ["O", "4e", 0.4077, 0.1907, 0.5591], ["O", "4e", 0.4588, 0.5889, 0.7569], ["O", "4e", 0.4932, 0.23, 0.8871]], "relaxed_in": "r²SCAN+U+rVV10 (U = 3 eV on Cu)", "starting_structure": "a guess, made by putting other elements into another crystal's structure, and relaxing or resizing it with learned potentials"}, "values": {"mean_charges_e": {"Cu": 1.29, "Al": 2.6, "Se": 2.11, "O": -1.25}, "charges_of_unlike_sites_e": {"O1": -1.22, "O2": -1.32, "O3": -1.28, "O4": -1.11, "O5": -1.26, "O6": -1.29, "O7": -1.29, "O8": -1.25, "O9": -1.11, "O10": -1.28, "O11": -1.32, "O12": -1.22}, "mean_basin_volumes_Å3": {"Cu": 10.2, "Al": 3.2, "Se": 15.7, "O": 14.0}}, "ground_state": {"method": "r²SCAN+U+rVV10", "program": "our DFT code", "energy_above_hull_meV_per_atom": 5, "magnetic_order": "antiferromagnetic", "kind_of_order_is_decided_in_this_method": false}, "notes_on_the_results": {"notes": ["The remaining notes are on the crystal's structure and ground state.", "The magnetic order is undecided, since the lowest states are too close to rank with confidence.", "The gap depends on the order: in r²SCAN+U+rVV10 and on the same k-points, another state, with a net moment of 1.0 μB per formula unit, has a gap that is 0.15 eV narrower."]}, "run_times": {"this_property": ["Our DFT code, r²SCAN+U+rVV10 single point with Bader charges (76 atoms, 48 k-points, spin-polarised): 12 min on 16 vCPUs (AMD EPYC)."]}}